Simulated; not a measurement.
{"formula": "Ag(AsF6)2", "space_group": "P-1", "property": "infrared spectrum", "method": {"name": "r²SCAN+rVV10, from the harmonic vibrations at Γ and the Born charges, with those charges from Berry phases, and with the electronic permittivity in HSE06", "program": "dft", "known_error": "In our tests of r²SCAN on 200 measured infrared and Raman lines of 41 crystals, half of the frequencies were within 1.6% and nine in ten within 7%, soft ones worst, but no intensity was compared with a measurement; none of those tests was on a magnet."}, "notes": ["In our tests HSE06's electronic permittivity was 5% below the measured one in MnO, and 7 to 25% below PBEsol+U's in four oxides.", "By symmetry, the optical modes are 21Ag, seen in Raman spectra alone; and 21Au, seen in infrared spectra alone.", "Only a few kinds of bond are examined in naming a mode's motion, so it may also stretch others.", "The lines are at their harmonic, transverse frequencies. Stability away from Γ wasn't calculated. Intensities are areas, averaged over directions and for a mole of the formula as it's written. A relative one has the largest as 100, and is null where symmetry forbids the line. Only the main shares of the kinetic energy are given.", "The remaining notes are on the crystal's structure and ground state.", "Without a U, the gap in r²SCAN+rVV10 of a compound with moments on an open d shell can be several times too narrow.", "r²SCAN+rVV10 can choose the wrong magnetic order, or give one to a crystal that really has none."], "caution": "The crystal's structure or ground state is in some doubt; see the notes after the results.", "structure": {"cell": {"a": 4.98, "b": 5.142, "c": 8.286, "alpha": 75.84, "beta": 88.8, "gamma": 67.5}, "sites": [["Ag", "1a", 0, 0, 0], ["As", "2i", 0.2451, 0.5225, 0.7332], ["F", "2i", 0.1174, 0.271, 0.2671], ["F", "2i", 0.1862, 0.2899, 0.6383], ["F", "2i", 0.2154, 0.2889, 0.9359], ["F", "2i", 0.2946, 0.7476, 0.5606], ["F", "2i", 0.3119, 0.7319, 0.8654], ["F", "2i", 0.3842, 0.688, 0.2285]], "relaxed_in": "r²SCAN+rVV10", "starting_structure": "a guess, made by putting other elements into another crystal's structure, and relaxing or resizing it with learned potentials"}, "values": {"infrared_active_lines": 21, "strongest_line_cm-1": 328, "its_intensity_km_per_mol": 585, "total_intensity_km_per_mol": 3495, "highest_polar_longitudinal_frequency_cm-1": 786, "lines": [{"frequency_cm-1": 62, "symmetry": "Ag", "relative_intensity": null, "raman_active": true, "kinetic_energy": "F 68%, As 32%", "motion": "shifts AsF₆ groups"}, {"frequency_cm-1": 67, "symmetry": "Au", "relative_intensity": 2, "raman_active": false, "kinetic_energy": "F 76%, Ag 21%", "motion": "turns AsF₆ groups"}, {"frequency_cm-1": 79, "symmetry": "Ag", "relative_intensity": null, "raman_active": true, "kinetic_energy": "F 65%, As 35%", "motion": "shifts AsF₆ groups"}, {"frequency_cm-1": 93, "symmetry": "Ag", "relative_intensity": null, "raman_active": true, "kinetic_energy": "F 71%, As 29%", "motion": "shifts AsF₆ groups"}, {"frequency_cm-1": 93, "symmetry": "Au", "relative_intensity": 0, "raman_active": false, "kinetic_energy": "F 88%", "motion": "turns AsF₆ groups"}, {"frequency_cm-1": 97, "symmetry": "Au", "relative_intensity": 1, "raman_active": false, "kinetic_energy": "F 75%, Ag 22%", "motion": "turns AsF₆ groups"}, {"frequency_cm-1": 99, "symmetry": "Ag", "relative_intensity": null, "raman_active": true, "kinetic_energy": "F 93%", "motion": "turns AsF₆ groups"}, {"frequency_cm-1": 121, "symmetry": "Au", "relative_intensity": 5, "raman_active": false, "kinetic_energy": "Ag 62%, F 30%"}, {"frequency_cm-1": 126, "symmetry": "Ag", "relative_intensity": null, "raman_active": true, "kinetic_energy": "F 94%", "motion": "turns AsF₆ groups"}, {"frequency_cm-1": 165, "symmetry": "Ag", "relative_intensity": null, "raman_active": true, "kinetic_energy": "F 88%", "motion": "turns AsF₆ groups"}, {"frequency_cm-1": 177, "symmetry": "Au", "relative_intensity": 11, "raman_active": false, "kinetic_energy": "F 55%, Ag 42%"}, {"frequency_cm-1": 195, "symmetry": "Au", "relative_intensity": 5, "raman_active": false, "kinetic_energy": "F 61%, Ag 34%"}, {"frequency_cm-1": 228, "symmetry": "Au", "relative_intensity": 2, "raman_active": false, "kinetic_energy": "F 96%", "motion": "bends AsF₆ groups"}, {"frequency_cm-1": 232, "symmetry": "Ag", "relative_intensity": null, "raman_active": true, "kinetic_energy": "F 100%", "motion": "bends AsF₆ groups"}, {"frequency_cm-1": 250, "symmetry": "Ag", "relative_intensity": null, "raman_active": true, "kinetic_energy": "F 99%", "motion": "bends AsF₆ groups"}, {"frequency_cm-1": 256, "symmetry": "Au", "relative_intensity": 6, "raman_active": false, "kinetic_energy": "F 81%", "motion": "bends AsF₆ groups"}, {"frequency_cm-1": 256, "symmetry": "Ag", "relative_intensity": null, "raman_active": true, "kinetic_energy": "F 96%", "motion": "bends AsF₆ groups"}, {"frequency_cm-1": 280, "symmetry": "Au", "relative_intensity": 5, "raman_active": false, "kinetic_energy": "F 91%", "motion": "bends AsF₆ groups"}, {"frequency_cm-1": 308, "symmetry": "Ag", "relative_intensity": null, "raman_active": true, "kinetic_energy": "F 64%, As 36%", "motion": "bends AsF₆ groups"}, {"frequency_cm-1": 328, "symmetry": "Au", "relative_intensity": 100, "raman_active": false, "kinetic_energy": "F 63%, As 37%", "motion": "bends AsF₆ groups"}, {"frequency_cm-1": 340, "symmetry": "Au", "relative_intensity": 57, "raman_active": false, "kinetic_energy": "F 69%, As 30%", "motion": "bends AsF₆ groups"}, {"frequency_cm-1": 347, "symmetry": "Au", "relative_intensity": 6, "raman_active": false, "kinetic_energy": "F 95%", "motion": "bends AsF₆ groups"}, {"frequency_cm-1": 357, "symmetry": "Ag", "relative_intensity": null, "raman_active": true, "kinetic_energy": "F 95%", "motion": "bends AsF₆ groups"}, {"frequency_cm-1": 358, "symmetry": "Au", "relative_intensity": 17, "raman_active": false, "kinetic_energy": "F 81%, As 19%", "motion": "bends AsF₆ groups"}, {"frequency_cm-1": 361, "symmetry": "Ag", "relative_intensity": null, "raman_active": true, "kinetic_energy": "F 96%", "motion": "bends AsF₆ groups"}, {"frequency_cm-1": 365, "symmetry": "Ag", "relative_intensity": null, "raman_active": true, "kinetic_energy": "F 85%, As 15%", "motion": "bends AsF₆ groups"}, {"frequency_cm-1": 399, "symmetry": "Ag", "relative_intensity": null, "raman_active": true, "kinetic_energy": "F 87%", "motion": "bends AsF₆ groups"}, {"frequency_cm-1": 402, "symmetry": "Au", "relative_intensity": 21, "raman_active": false, "kinetic_energy": "F 86%", "motion": "bends AsF₆ groups"}, {"frequency_cm-1": 412, "symmetry": "Ag", "relative_intensity": null, "raman_active": true, "kinetic_energy": "F 78%, As 22%", "motion": "bends AsF₆ groups"}, {"frequency_cm-1": 414, "symmetry": "Au", "relative_intensity": 20, "raman_active": false, "kinetic_energy": "F 86%", "motion": "bends AsF₆ groups"}, {"frequency_cm-1": 430, "symmetry": "Ag", "relative_intensity": null, "raman_active": true, "kinetic_energy": "F 98%", "motion": "stretches As–F antisymmetrically"}, {"frequency_cm-1": 464, "symmetry": "Au", "relative_intensity": 48, "raman_active": false, "kinetic_energy": "F 98%", "motion": "stretches As–F antisymmetrically"}, {"frequency_cm-1": 520, "symmetry": "Ag", "relative_intensity": null, "raman_active": true, "kinetic_energy": "F 98%", "motion": "stretches As–F antisymmetrically"}, {"frequency_cm-1": 527, "symmetry": "Au", "relative_intensity": 43, "raman_active": false, "kinetic_energy": "F 97%", "motion": "stretches As–F antisymmetrically"}, {"frequency_cm-1": 638, "symmetry": "Au", "relative_intensity": 40, "raman_active": false, "kinetic_energy": "F 93%", "motion": "stretches As–F"}, {"frequency_cm-1": 655, "symmetry": "Ag", "relative_intensity": null, "raman_active": true, "kinetic_energy": "F 94%", "motion": "stretches As–F"}, {"frequency_cm-1": 717, "symmetry": "Au", "relative_intensity": 78, "raman_active": false, "kinetic_energy": "F 76%, As 24%", "motion": "stretches As–F antisymmetrically"}, {"frequency_cm-1": 717, "symmetry": "Ag", "relative_intensity": null, "raman_active": true, "kinetic_energy": "F 74%, As 26%", "motion": "stretches As–F antisymmetrically"}, {"frequency_cm-1": 727, "symmetry": "Au", "relative_intensity": 64, "raman_active": false, "kinetic_energy": "F 82%, As 18%", "motion": "stretches As–F antisymmetrically"}, {"frequency_cm-1": 731, "symmetry": "Ag", "relative_intensity": null, "raman_active": true, "kinetic_energy": "F 79%, As 21%", "motion": "stretches As–F antisymmetrically"}, {"frequency_cm-1": 746, "symmetry": "Au", "relative_intensity": 66, "raman_active": false, "kinetic_energy": "F 81%, As 19%", "motion": "stretches As–F antisymmetrically"}, {"frequency_cm-1": 764, "symmetry": "Ag", "relative_intensity": null, "raman_active": true, "kinetic_energy": "F 78%, As 22%", "motion": "stretches As–F antisymmetrically"}]}, "ground_state": {"method": "r²SCAN+rVV10", "program": "dft", "energy_above_hull_meV_per_atom": 0, "magnetic_order": "ferromagnetic", "kind_of_order_is_decided_in_this_method": false}, "notes_on_the_results": {"notes": ["The Born charges, as means over directions and each element's atoms, are 2.29 for Ag, 4.23 for As and −0.89 for F. A line's dipole needn't follow from the mean Born charges, since their principal values run from 1.67 to 2.79 for Ag and from −2.03 to −0.48 for F.", "The remaining notes are on the crystal's structure and ground state.", "The magnetic order is undecided, since the lowest states are too close to rank with confidence."]}, "run_times": {"this_property": ["r²SCAN+rVV10 finite-difference Γ-point phonons with their ground state (15 atoms, 140 k-points, spin-polarised): 7.1 min on 16 vCPUs (AMD EPYC).", "r²SCAN+rVV10 single point with Berry-phase polarisation, 46 runs (15 atoms, 320 k-points, spin-polarised): 27 to 66 s each on 16 vCPUs, summing to 28 min.", "HSE06 single point (15 atoms, 48 k-points, spin-polarised): 32 s on 16 vCPUs (AMD EPYC).", "HSE06 DFPT permittivity and Born charges with their ground state (15 atoms, 48 k-points, further k-points of its own for the field's response, spin-polarised): 6.7 min on 32 vCPUs (AMD EPYC).", "Together these used 13 vCPU-hours."]}}